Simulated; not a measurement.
{"formula": "Ag3GeTe4", "space_group": "I-42m", "property": "plasma frequency and Fermi velocity", "method": {"name": "r²SCAN+rVV10", "program": "The DFT code and BoltzTraP2 26.3.1", "known_error": "In our tests on 28 metals, its plasma frequencies missed the measured ones by 13% in the median and were mostly too high, most of all in the magnets Fe and FeSn, at 1.7 and 2.6 times the measured."}, "notes": ["BoltzTraP2 interpolated the bands from 210 irreducible k-points. The sums over the Fermi surface are at 300 K, without spin–orbit coupling. The plasma frequency is Drude's, unscreened. All electrons are taken to have one mean free path λ, which isn't calculated. Correlations that make electrons heavier are left out."], "structure": {"cell": {"a": 6.226, "c": 12.598}, "sites": [["Ag", "2a", 0, 0, 0], ["Ag", "4d", 0, 0.5, 0.25], ["Ge", "2b", 0, 0, 0.5], ["Te", "8i", 0.2403, 0.2403, 0.3782]], "relaxed_in": "r²SCAN+rVV10", "starting_structure": "a calculated one from the Open Quantum Materials Database"}, "values": {"plasma_frequency_eV": 2.68, "rms_fermi_velocity_1e5_m_per_s": 3.77, "resistivity_times_mean_free_path_1e-16_ohm_m2": 28.2, "lowest_plasma_frequency_eV": 2.63, "highest_plasma_frequency_eV": 2.71, "resistivity_times_mean_free_path_along_best_axis_1e-16_ohm_m2": 26.8, "resistivity_times_mean_free_path_along_worst_axis_1e-16_ohm_m2": 31.8}, "ground_state": {"method": "r²SCAN+rVV10", "program": "dft", "energy_above_hull_meV_per_atom": 26, "magnetic_order": "none"}, "notes_on_the_results": {"notes": ["The plasma frequency is 2.71 eV in the ab plane and 2.63 along c, with a root mean square of 2.68. On their own k-mesh, these sums have 0.59 states per eV and atom at the Fermi level.", "The resistivity times λ is 26.8 × 10⁻¹⁶ Ω m² in the ab plane and 31.8 along c, with a harmonic mean of 28.2."]}, "run_times": {"this_property": ["r²SCAN+rVV10 single point with band energies (8 atoms, 200 k-points, bands at 38 k-points): 22 s on 4 vCPUs (AMD EPYC).", "r²SCAN+rVV10 single point with band energies, 4 runs (8 atoms, 200 k-points): from 14 s (bands at 89 k-points) to 31 s (bands at 320 k-points) on 16 vCPUs (AMD EPYC), summing to 93 s.", "BoltzTraP2, band interpolation and Boltzmann transport, 3 runs (8 atoms, 3 bands): from 2 s (89 irreducible k-points) to 3 s (210 irreducible k-points) on 4 vCPUs (Intel Xeon), summing to 8 s.", "Together these used 27 vCPU-minutes."]}}